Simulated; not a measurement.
{"formula": "Y2ZnMnO6", "space_group": "P2_1/c", "property": "phonon spectrum", "method": {"name": "harmonic phonons by finite displacements in r²SCAN+U", "program": "The DFT code for the forces and phonopy 4.13 for the interpolation, with our own scripts for the force constants and sums", "known_error": "In our tests of r²SCAN on magnetic insulators, mostly with a U, the highest optical frequency at Γ, without any longitudinal shift, was typically 1% from the measured one and at worst 35% (17 crystals), and the entropy, which lacks the spins' part, up to 22% too low (4)."}, "notes": ["The force constants are from frozen waves at 8 distinct wavevectors, on a superlattice that is at least 10 Å across.", "The LO–TO splitting is from Born charges and ε∞ found by perturbation theory with PBEsol+U, on the crystal as relaxed in PBEsol+U, with a U of 3.9 eV on Mn, so the longitudinal modes and the highest frequency are less sure than the rest.", "The sums over the modes are given whether or not the crystal survives to each temperature, and leave out anharmonicity, thermal expansion and the spins' part.", "An instability between the calculated wavevectors could be missed, as could a weak one to a uniform strain.", "The Debye temperature is that of a Debye spectrum with the same mean frequency, and can lie far from the usual one, which rests on the sound waves.", "The dispersion's lines are in the reciprocal axes of the conventional cell, and run from Γ up to the wave that doubles the primitive cell. A point with * is interpolated, which is least sure for the lowest branches, and can make a real mode imaginary. At ζ = 0 the longitudinal modes have their shift for that direction.", "Wavevectors q are in the reciprocal axes of the conventional cell.", "The remaining notes are on the crystal's structure and ground state.", "In our tests on oxides, the gap in r²SCAN with a U missed measured ones by 0.5 eV on average, and was about as often too wide as too narrow.", "r²SCAN+U can choose the wrong magnetic order, or give one to a crystal that really has none."], "values": {"has_imaginary_modes": false, "highest_frequency_cm-1": 675, "optical_frequencies_at_gamma_cm-1": [104, 127, 137, 140, 144, 159, 165, 170, 177, 178, 180, 185, 189, 209, 218, 220, 238, 244, 257, 264, 274, 277, 282, 302, 303, 318, 330, 345, 349, 359, 381, 396, 410, 418, 420, 427, 436, 445, 451, 462, 469, 473, 484, 504, 510, 516, 522, 525, 539, 549, 556, 557, 572, 599, 611, 644, 661], "frequencies_at_zone_boundary_cm-1": {"q = (0, 0, 1/2)": [78, 78, 91, 91, 122, 122, 148, 148, 154, 154, 163, 163, 180, 180, 185, 185, 219, 219, 235, 235, 256, 256, 279, 279, 284, 284, 296, 296, 323, 323, 346, 346, 379, 379, 403, 403, 413, 413, 435, 435, 458, 458, 471, 471, 499, 499, 506, 506, 528, 528, 533, 533, 546, 546, 562, 562, 656, 656, 658, 658], "q = (1/2, 0, 0)": [92, 95, 113, 116, 122, 125, 126, 130, 136, 145, 148, 153, 181, 200, 209, 218, 223, 227, 235, 238, 241, 251, 253, 264, 269, 278, 278, 312, 321, 337, 343, 355, 364, 371, 387, 393, 427, 428, 435, 436, 446, 465, 467, 468, 473, 473, 503, 505, 510, 513, 531, 548, 552, 555, 572, 582, 659, 660, 661, 673], "q = (0, 1/2, 1/2)": [94, 94, 99, 99, 120, 120, 125, 125, 140, 140, 169, 169, 202, 202, 219, 219, 221, 221, 235, 235, 246, 246, 247, 247, 271, 271, 304, 304, 318, 318, 338, 338, 376, 376, 410, 410, 432, 432, 436, 436, 459, 459, 468, 468, 476, 476, 503, 503, 528, 528, 540, 540, 546, 546, 553, 553, 657, 657, 675, 675], "q = (1/2, 1/2, 1/2)": [94, 94, 110, 110, 123, 123, 138, 138, 141, 141, 157, 157, 176, 176, 197, 197, 200, 200, 237, 237, 252, 252, 270, 270, 283, 283, 293, 293, 326, 326, 344, 344, 385, 385, 407, 407, 418, 418, 442, 442, 452, 452, 471, 471, 476, 476, 481, 481, 546, 546, 549, 549, 565, 565, 604, 604, 610, 610, 650, 650], "q = (0, 1/2, 0)": [94, 94, 107, 107, 130, 130, 142, 142, 154, 154, 166, 166, 167, 167, 199, 199, 214, 214, 230, 230, 244, 244, 254, 254, 290, 290, 305, 305, 324, 324, 334, 334, 381, 381, 405, 405, 433, 433, 437, 437, 458, 458, 465, 465, 480, 480, 507, 507, 524, 524, 539, 539, 555, 555, 580, 580, 651, 651, 658, 658], "q = (1/2, 1/2, 0)": [96, 96, 112, 112, 116, 116, 126, 126, 148, 148, 160, 160, 179, 179, 191, 191, 226, 226, 245, 245, 248, 248, 260, 260, 281, 281, 288, 288, 316, 316, 360, 360, 386, 386, 393, 393, 426, 426, 436, 436, 453, 453, 473, 473, 478, 478, 484, 484, 526, 526, 539, 539, 576, 576, 586, 586, 635, 635, 655, 655], "q = (1/2, 0, 1/2)": [101, 101, 104, 104, 112, 112, 128, 128, 150, 150, 170, 170, 186, 186, 190, 190, 220, 220, 240, 240, 251, 251, 259, 259, 279, 279, 302, 302, 317, 317, 363, 363, 373, 373, 385, 385, 425, 425, 437, 437, 457, 457, 468, 468, 474, 474, 489, 489, 522, 522, 537, 537, 574, 574, 581, 581, 651, 651, 660, 660]}, "dispersion_cm-1": {"(ζ, 0, 0)": {"ζ = 0": [0, 0, 0, 104, 127, 137, 140, 144, 159, 166, 170, 177, 178, 181, 185, 189, 209, 218, 235, 238, 257, 264, 274, 277, 282, 302, 303, 305, 318, 330, 345, 349, 359, 381, 396, 410, 418, 420, 427, 445, 445, 462, 469, 473, 484, 504, 510, 516, 517, 523, 534, 539, 549, 556, 558, 599, 611, 644, 651, 661], "ζ = 1/4*": [69, 75, 102, 118, 121, 127, 133, 138, 143, 148, 157, 174, 175, 188, 189, 199, 199, 223, 235, 243, 253, 253, 258, 275, 282, 290, 296, 309, 320, 323, 352, 358, 373, 380, 386, 392, 420, 422, 435, 438, 450, 458, 463, 475, 480, 494, 495, 504, 515, 531, 537, 542, 546, 558, 563, 585, 642, 652, 657, 667], "ζ = 1/2": [92, 95, 113, 116, 122, 125, 126, 130, 136, 145, 148, 153, 181, 200, 209, 218, 223, 227, 235, 238, 241, 251, 253, 264, 269, 278, 278, 312, 321, 337, 343, 355, 364, 371, 387, 393, 427, 428, 435, 436, 446, 465, 467, 468, 473, 473, 503, 505, 510, 513, 531, 548, 552, 555, 572, 582, 659, 660, 661, 673]}, "(0, ζ, 0)": {"ζ = 0": [0, 0, 0, 104, 128, 137, 140, 144, 160, 165, 170, 177, 178, 180, 185, 189, 210, 218, 220, 243, 244, 264, 274, 274, 277, 302, 303, 317, 324, 330, 345, 349, 359, 381, 398, 410, 418, 420, 436, 445, 451, 451, 462, 469, 479, 504, 510, 516, 521, 522, 525, 549, 555, 557, 572, 596, 611, 644, 652, 661], "ζ = 1/4*": [53, 63, 96, 107, 122, 130, 142, 142, 152, 163, 164, 173, 176, 185, 189, 198, 201, 207, 225, 237, 238, 265, 268, 272, 277, 302, 303, 305, 318, 328, 339, 345, 373, 385, 399, 400, 422, 431, 439, 442, 446, 460, 463, 469, 477, 498, 507, 512, 515, 529, 533, 547, 549, 560, 569, 592, 632, 646, 652, 664], "ζ = 1/2": [94, 94, 107, 107, 130, 130, 142, 142, 154, 154, 166, 166, 167, 167, 199, 199, 214, 214, 230, 230, 244, 244, 254, 254, 290, 290, 305, 305, 324, 324, 334, 334, 381, 381, 405, 405, 433, 433, 437, 437, 458, 458, 465, 465, 480, 480, 507, 507, 524, 524, 539, 539, 555, 555, 580, 580, 651, 651, 658, 658]}, "(0, 0, ζ)": {"ζ = 0": [0, 0, 0, 104, 127, 137, 140, 144, 159, 167, 170, 177, 178, 185, 186, 201, 209, 218, 220, 238, 257, 264, 274, 276, 282, 302, 303, 304, 318, 330, 345, 349, 359, 384, 396, 410, 418, 420, 427, 445, 450, 462, 469, 473, 484, 495, 504, 510, 516, 522, 527, 539, 549, 556, 564, 599, 611, 644, 656, 661], "ζ = 1/4*": [42, 48, 74, 102, 122, 124, 139, 148, 156, 161, 166, 176, 179, 183, 189, 193, 215, 219, 222, 241, 255, 262, 265, 282, 282, 296, 299, 299, 320, 334, 337, 351, 367, 384, 398, 405, 416, 417, 430, 441, 454, 461, 466, 476, 486, 504, 508, 509, 514, 527, 532, 537, 542, 555, 562, 575, 638, 649, 657, 662], "ζ = 1/2": [78, 78, 91, 91, 122, 122, 148, 148, 154, 154, 163, 163, 180, 180, 185, 185, 219, 219, 235, 235, 256, 256, 279, 279, 284, 284, 296, 296, 323, 323, 346, 346, 379, 379, 403, 403, 413, 413, 435, 435, 458, 458, 471, 471, 499, 499, 506, 506, 528, 528, 533, 533, 546, 546, 562, 562, 656, 656, 658, 658]}}, "density_of_states": {"bin_width_cm-1": 40, "percent_of_modes": [0, 1, 7, 9, 9, 7, 8, 6, 6, 6, 7, 10, 6, 8, 4, 1, 6]}, "mean_frequency_cm-1": 347, "mean_frequency_by_element_cm-1": {"Y": 182, "Zn": 186, "Mn": 349, "O": 428}, "debye_temperature_of_the_mean_frequency_K": 665, "widest_gap_cm-1": 0, "zero_point_energy_meV_per_atom": 64.5, "vibrational_free_energy_meV_per_atom": {"50 K": 64, "100 K": 63, "200 K": 55, "298 K": 39, "600 K": -46, "1000 K": -214}, "vibrational_entropy_J_per_K_mol_atoms": {"50 K": 0.9, "100 K": 4.1, "200 K": 11.9, "298 K": 18.8, "600 K": 34.0, "1000 K": 46.2}, "isochoric_heat_capacity_J_per_K_mol_atoms": {"50 K": 2.3, "100 K": 7.4, "200 K": 15.3, "298 K": 19.4, "600 K": 23.3, "1000 K": 24.3}, "isochoric_specific_heat_at_298_K_J_per_g_K": 0.492, "mean_on_site_force_constant_N_per_m": {"Y": 217, "Zn": 153, "Mn": 465, "O": 191}, "rms_displacement_along_one_axis_at_298_K_Å": {"Y": 0.067, "Zn": 0.072, "Mn": 0.055, "O": 0.075}, "rms_displacement_along_one_axis_at_0_K_Å": {"Y": 0.036, "Zn": 0.04, "Mn": 0.034, "O": 0.054}, "rms_displacement_by_axis_at_298_K_Å": {"Y": {"a": 0.069, "b": 0.062, "c": 0.07}, "Zn": {"a": 0.074, "b": 0.074, "c": 0.069}, "Mn": {"a": 0.055, "b": 0.055, "c": 0.055}, "O": {"a": 0.075, "b": 0.073, "c": 0.076}}}, "structure": {"cell": {"a": 5.246, "b": 5.579, "c": 9.141, "beta": 124.71}, "sites": [["Y", "4e", 0.2298, 0.0713, 0.7487], ["Zn", "2a", 0, 0, 0], ["Mn", "2d", 0.5, 0, 0.5], ["O", "4e", 0.1518, 0.184, 0.4478], ["O", "4e", 0.2627, 0.7095, 0.4416], ["O", "4e", 0.3685, 0.0381, 0.2599]], "relaxed_in": "r²SCAN+U (U = 1.7 eV on Mn)", "starting_structure": "a calculated one from the Alexandria database"}, "ground_state": {"method": "r²SCAN+U", "program": "dft", "energy_above_hull_meV_per_atom": 0, "magnetic_order": "ferromagnetic"}, "notes_on_the_results": {"notes": ["The optical frequencies at Γ are without the shift of the longitudinal modes, which takes none above the highest.", "The zone's boundary is listed only where a wave doubles the cell. The softest mode there has 49% of its kinetic energy on Y, 21% on O, 18% on Zn and 11% on Mn, and moves the atoms mostly along a.", "The spectrum has no gap wider than 6 cm⁻¹.", "The forces are those of its calculated ferromagnetic order at 0 K."]}, "run_times": {"this_property": ["r²SCAN+U single point, 145 runs (spin-polarised): from 24 s (20 atoms, 128 k-points) to 88 s (40 atoms, 64 k-points) on 16 vCPUs (AMD EPYC), summing to 2.4 h.", "PBEsol+U single point (20 atoms, 48 k-points, spin-polarised): 14 s on 4 vCPUs (AMD EPYC).", "PBEsol+U single point (20 atoms, 200 k-points, spin-polarised): 15 s on 16 vCPUs (AMD EPYC).", "PBEsol+U relaxation (20 atoms, 48 k-points, spin-polarised, 6 steps): 12 s on 16 vCPUs (AMD EPYC).", "PBEsol+U single point with band energies, 2 runs (20 atoms, 200 k-points, spin-polarised): 23 s (bands at 48 k-points) and 29 s (bands at 116 k-points) on 16 vCPUs (AMD EPYC).", "PBEsol+U DFPT permittivity and Born charges with their ground state (20 atoms, 72 k-points, further k-points of its own for the field's response, spin-polarised): 54 s on 16 vCPUs (AMD EPYC).", "phonopy, phonon spectrum and thermal properties from given force constants (20 atoms): 7 s on 4 vCPUs (AMD EPYC).", "phonopy, phonon density of states from given force constants (20 atoms): 4 s on 4 vCPUs (AMD EPYC).", "phonopy, phonon dispersion from given force constants (20 atoms): 2 s on 4 vCPUs (AMD EPYC).", "Together these used 38 vCPU-hours."]}}